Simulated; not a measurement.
{"formula": "NiSi3P4", "space_group": "I-42m", "property": "lattice thermal conductivity", "of": {"temperature_K": 300}, "method": {"name": "the phonons' Boltzmann equation with three-phonon, four-phonon and isotope scattering, and wave-like tunnelling between branches, on forces from r²SCAN", "program": "The DFT code, phono3py 4.13 and FourPhonon 1.3, with our own scripts for the force constants", "known_error": "In our test of r²SCAN near 300 K on 44 crystals that are bonded in three dimensions, it lay typically 13% above single crystals' measured values and 50% above polycrystals', and one in ten was off by a factor of 2."}, "notes": ["The crystal is taken as perfectly ordered, and any mixing of its elements on one kind of site, as in a solid solution, would usually lower the conductivity, and greatly if their masses differ widely.", "The conductivity is a mean over directions, for the perfect lattice as it is at 0 K, whether or not that survives to this temperature.", "The force constants were fitted to the forces in 140 randomly displaced supercells, with Born charges found by perturbation theory with r²SCAN.", "The strongest bonds set the cubic forces' share, which says little of a loosely held atom.", "The carriers' medians are weighted by the heat that each mode carries, and that of the free path needn't be the product of the other two. These medians follow whichever modes still carry the heat, so more scattering can raise them.", "Branches are counted from the lowest at each wavevector.", "The phonons' mesh has 1,210 wavevectors, and a listed mode's share of the heat is that of all its equivalent wavevectors together. The modes nearest Γ also stand for the longer waves that the mesh misses, so their shares, and those of the lowest frequencies, depend on the mesh.", "The grains' walls are taken to scatter every phonon. The values by axis within one grain have the bulk crystal's tunnelling.", "An element's sites are numbered in the order in which the structure lists them.", "Wavevectors q are in the reciprocal axes of the conventional cell."], "caution": "The crystal's structure or ground state is in some doubt; see the notes after the results.", "structure": {"cell": {"a": 5.17, "c": 10.368}, "sites": [["Ni", "2a", 0, 0, 0], ["Si", "2b", 0, 0, 0.5], ["Si", "4d", 0, 0.5, 0.25], ["P", "8i", 0.2412, 0.2412, 0.1186]], "relaxed_in": "r²SCAN", "starting_structure": "a measured one from the Crystallography Open Database"}, "values": {"conductivity_W_per_m_K": 46, "conductivity_by_axis_W_per_m_K": {"a": 49, "b": 49, "c": 42}, "isotopically_pure_conductivity_W_per_m_K": 48, "conductivity_in_100_nm_grains_W_per_m_K": 16, "conductivity_by_axis_within_one_100_nm_grain_W_per_m_K": {"a": 18, "b": 18, "c": 14}, "frequency_below_which_heat_is_carried_in_100_nm_grains_cm-1": {"50%": 122, "90%": 228}, "percent_of_heat_by_the_lowest_three_branches_in_100_nm_grains": 60, "lattice_thermal_diffusivity_mm2_per_s": 24, "isochoric_heat_capacity_MJ_per_m3_K": 1.93, "heat_carriers": {"median_free_path_nm": 230, "median_speed_km_per_s": 4.0, "median_lifetime_ps": 54, "percent_of_heat_capacity_that_carries_half_the_heat": 0.97}, "frequency_below_which_heat_is_carried_cm-1": {"50%": 82, "90%": 183}, "percent_of_heat_by_frequency_cm-1": {"0 to 50": 29, "50 to 75": 19, "75 to 100": 13, "100 to 125": 18, "125 to 150": 6, "150 to 175": 4, "175 to 200": 4, "200 to 225": 3, "over 225": 5}, "percent_of_heat_by_branch": {"1": 35, "2": 25, "3": 22, "4": 1, "5": 3, "6": 2, "7 to 24": 12}, "modes_that_carry_the_most_heat": [{"branch": 3, "at": "q = (1/11, 0, 0)", "equivalent_wavevectors": 4, "frequency_cm-1": 44, "speed_km_per_s": 7.4, "lifetime_ps": 290, "percent_of_heat": 5.9}, {"branch": 1, "at": "q = (1/11, 0, 1/5)", "equivalent_wavevectors": 8, "frequency_cm-1": 33, "speed_km_per_s": 3.8, "lifetime_ps": 520, "percent_of_heat": 5.2}, {"branch": 3, "at": "q = (0, 0, 1/5)", "equivalent_wavevectors": 2, "frequency_cm-1": 47, "speed_km_per_s": 7.3, "lifetime_ps": 250, "percent_of_heat": 2.8}, {"branch": 2, "at": "q = (1/11, 0, 1/5)", "equivalent_wavevectors": 8, "frequency_cm-1": 44, "speed_km_per_s": 5.0, "lifetime_ps": 150, "percent_of_heat": 2.5}, {"branch": 3, "at": "q = (1/11, 0, 1/5)", "equivalent_wavevectors": 8, "frequency_cm-1": 70, "speed_km_per_s": 7.6, "lifetime_ps": 60, "percent_of_heat": 2.4}, {"branch": 2, "at": "q = (1/11, 1/11, 1/5)", "equivalent_wavevectors": 8, "frequency_cm-1": 44, "speed_km_per_s": 4.0, "lifetime_ps": 220, "percent_of_heat": 2.2}, {"branch": 1, "at": "q = (2/11, 1/11, 1/5)", "equivalent_wavevectors": 16, "frequency_cm-1": 60, "speed_km_per_s": 4.2, "lifetime_ps": 110, "percent_of_heat": 2.0}, {"branch": 1, "at": "q = (1/11, 1/11, 0)", "equivalent_wavevectors": 4, "frequency_cm-1": 32, "speed_km_per_s": 3.8, "lifetime_ps": 410, "percent_of_heat": 1.9}], "heat_capacity_weighted_anharmonic_linewidth_percent_of_frequency": 0.4, "cubic_forces_at_classical_thermal_displacements_percent_of_harmonic": 15, "four_phonon_percent_of_heat_carrying_phonons_scattering": 4, "tunnelling_percent_of_conductivity": 0}, "measured": ["Measured: thermal conductivity 10 W/(m K) (polycrystal, 300 K, PPMS thermal transport option)."], "ground_state": {"method": "r²SCAN", "program": "dft", "energy_above_hull_meV_per_atom": 0, "magnetic_order": "none"}, "notes_on_the_results": {"notes": ["The conductivity would be 5% higher without four-phonon scattering, and 1% lower in the relaxation-time approximation.", "Our own correction for the longest sound waves, which phono3py's mesh samples poorly, gives 13% of the conductivity.", "By the fitted force constants, the lowest optical mode at Γ is 149 cm⁻¹, moving the atoms mostly perpendicular to c, with 40% of its kinetic energy on P, 32% on Ni and 28% on Si (27% on Si2); and the lowest mode of the waves that double the cell, at q = (1/2, 1/2, 0), is 105 cm⁻¹, moving the atoms mostly perpendicular to c, with 49% of its kinetic energy on Ni, 38% on P and 13% on Si (12% on Si1).", "A separate calculation of its harmonic spectrum, by frozen waves, found no imaginary mode at its own wavevectors.", "The remaining notes are on the crystal's structure and ground state.", "In r²SCAN, a gap as narrow as this crystal's is often half the real one, or less."]}, "run_times": {"this_property": ["Drawing of randomly displaced supercells: 2 s on 4 vCPUs (AMD EPYC).", "r²SCAN single point, 144 runs: from 8 s (24 atoms, 45 k-points) to 35 s (40 atoms, 72 k-points) on 16 vCPUs (AMD EPYC), summing to 41 min.", "r²SCAN DFPT permittivity and Born charges with their ground state (8 atoms, 245 k-points, 1,176-point k-mesh for the density and further k-points of its own for the field's response): 40 s on 16 vCPUs (AMD EPYC).", "phono3py and FourPhonon, phonon Boltzmann transport with three-phonon scattering and randomly sampled four-phonon processes, after a fit of force constants to given forces (8 atoms, 1,210 three-phonon q-points): 2.9 min on 16 vCPUs (AMD EPYC).", "Together these used 12 vCPU-hours."]}}